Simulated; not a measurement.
{"formula": "Y0.75Bi0.25VO4", "space_group": "I4_1/amd", "property": "random alloy", "of": {"alloy": "Y1-xBixVO4", "x": 0.25}, "method": {"name": "r²SCAN on a special quasirandom cell of 96 atoms, at 0 K and without the entropy of mixing; the gap is HSE06's without spin–orbit coupling, self-consistent on one k-point, plus what a dense mesh adds in the end members, and with degenerate band edges averaged", "program": "Our DFT code, and icet 4.0 for the arrangement"}, "notes": ["The gap with spin–orbit coupling is HSE06's, less the 0.02 eV that the coupling takes from the end members' gaps in r²SCAN, in proportion.", "In our tests two codes' mixing energies differed by up to 1.3 meV per atom, which here would be 0.04 eV in the interaction parameter.", "The cell holds only 4 Bi atoms, so it is a rough stand-in for a random alloy.", "The distances are means over each shared site's 8 nearest atoms.", "Our list of phases has no other structure of this formula, so none was compared.", "Coordinates of k are in the reciprocal axes of the conventional cell."], "caution": "Some of these results are doubtful; see the notes after them.", "structure": {"origin_choice": 2, "cell": {"a": 7.173, "c": 6.324}, "sites": [[{"Y": 0.75, "Bi": 0.25}, "4a", 0, 0.75, 0.125], ["V", "4b", 0, 0.25, 0.375], ["O", "16h", 0, 0.0668, 0.2024]], "relaxed_in": "r²SCAN", "starting_structure": "one between the relaxed YVO4 and BiVO4, both begun in the structure of YVO4, which is a measured one from the Crystallography Open Database"}, "values": {"band_gap_eV": 4.15, "band_gap_with_spin_orbit_eV": 4.13, "gap_type": null, "bowing_at_this_x_eV": null, "end_members_gaps_in_this_structure_eV": {"YVO4": 4.49, "BiVO4": 3.75}, "mixing_energy_meV_per_atom": 2.2, "interaction_parameter_eV_per_shared_site": 0.069, "formation_energy_eV_per_atom": -2.997, "density_g_per_cm3": 4.77, "volume_Å3_per_atom": 13.56, "volume_above_vegards_law_percent": 0.0, "mean_nearest_neighbour_distances_Å": {"Y–O": 2.37, "Bi–O": 2.43}}, "ground_state": {"method": "r²SCAN", "program": "our DFT code", "energy_above_hull_meV_per_atom": 2}, "repeats": [{"of": "a random alloy's supercell", "report": ["Where the record gives no value, any figure that this repeat has for it isn't a value either.", "VASP and our DFT code each calculated the alloy's cell and its end members' again in r²SCAN, with the atoms held. The cell had fewer k-points than for its values, whose error the two codes share.", "VASP's mixing energy is 0.0 meV per atom lower, and its forces on the cell differ by up to 0.01 eV/Å.", "On those k-points the cell's gap is 3.18 eV in VASP, and 3.17 in our DFT code. HSE06 wasn't repeated."], "run_times": {"this_calculation": ["Our DFT code, r²SCAN single point with band energies (96 atoms, 1 k-point, bands at 2 k-points): 25 s on 16 vCPUs (AMD EPYC).", "Our DFT code, r²SCAN single point with band energies, 2 runs (12 atoms, bands at 2 k-points): 9 s (256 k-points) and 9 s (6×6×6 k-mesh) on 4 vCPUs (AMD EPYC)."]}}], "notes_on_the_results": {"notes": ["The valence top has only 19% of its weight near k = (0, 0, 0.67), unlike an end member's, so the gap counts as neither direct nor indirect. It may be narrower in a larger cell.", "The bowing has no value, since a band edge is unlike the end members'. Taken as they stand, the gaps would give 2.59 eV.", "That figure is of the gap from near k = (0, 0, 0.67) to Γ, which is 4.78 eV in YVO4 and 4.23 in BiVO4.", "The structure is the supercell's average, in YVO4's symmetry, and the atoms lie up to 0.07 Å from its sites. A learned potential took the relaxation's first steps, and DFT finished it.", "The formation energy is relative to rhombohedral Bi, hcp Y (ferromagnetic in r²SCAN, unlike the real metal; the moments lower it by about 40 meV per atom), bcc V and O₂ molecules."], "on_the_method": {"known_error": "In our tests on 35 oxides of early transition metals to which it gave over 4 eV, HSE06's gap was always wider than the measured one, mostly an edge of absorption, by 1.0 eV on average."}}, "run_times": {"this_property": ["Our DFT code, r²SCAN single point, 7 runs (12 atoms): from 4 s (4×4×4 k-mesh, spin-polarised) to 10 s (6×6×6 k-mesh) on 4 vCPUs, summing to 49 s.", "Our DFT code, r²SCAN relaxation, 4 runs (12 atoms): from 7 s (4×4×4 k-mesh, 6 steps) to 10 s (4×4×4 k-mesh, 7 steps) on 4 vCPUs, summing to 33 s.", "Our DFT code, r²SCAN relaxation (96 atoms, 2×2×2 k-mesh, 5 steps): 84 s on 16 vCPUs (AMD EPYC).", "Our DFT code, r²SCAN single point with band energies, 8 runs (12 atoms): from 3 s (4×4×4 k-mesh, bands at 9 k-points) to 13 s (4×4×4 k-mesh, bands at 61 k-points) on 4 vCPUs, summing to 62 s.", "Our DFT code, r²SCAN single point with band energies (96 atoms, 1 k-point, bands at 6 k-points): 32 s on 16 vCPUs (AMD EPYC).", "The learned potential PET-OMat, first guess at the structure, which DFT may not use (12 atoms): 11 s on 4 vCPUs (Intel Xeon).", "The learned potential PET-MAD, relaxations of the shaken end members, with the choice of their supercell (96 atoms): 36 s on 4 vCPUs (Intel Xeon).", "Our DFT code, HSE06 single point with band energies, 4 runs (12 atoms, bands at 3 k-points): from 14 s (32 k-points) to 25 s (2×2×2 k-mesh) on 16 vCPUs (AMD EPYC), summing to 78 s.", "icet and the learned potential PET-MAD, search for a special quasirandom structure, and its relaxation to start DFT from (96 atoms): 38 s on 4 vCPUs (Intel Xeon).", "Our DFT code, r²SCAN+SOC single point with band energies, 2 runs (12 atoms, 2×2×2 k-mesh, bands at 3 k-points): 8 to 9 s each on 4 vCPUs (AMD EPYC).", "Our DFT code, HSE06 single point with unfolded bands (96 atoms, 1 k-point, bands at 3 k-points): 20 min on 16 vCPUs (AMD EPYC).", "Together these used 6.6 vCPU-hours.", "Its runs, timed or not, include those on its pure end members."]}}